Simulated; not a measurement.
{"formula": "CsSrI3", "space_group": "Cmcm", "property": "relaxed structure and formation energy", "method": {"name": "r²SCAN+rVV10", "program": "our DFT code"}, "notes": ["A learned potential took the relaxation's first steps, and DFT finished it. No distortion of lower symmetry was looked for, except any that an order of spins or orbitals brings, so the crystal may be unstable against one.", "The values with spin–orbit coupling rest on a further run, with no atom moved. All the others leave it out. In our tests on six compounds, our DFT code and VASP differed by 0.01 eV per atom on average in the coupling's effect on the formation energy.", "The hull is built from a list of measured and predicted phases of these elements, in the same method. Most of those were relaxed by a learned potential and then loosely by DFT, which in a few left the potential's cell as it was.", "A label such as I1 counts that element's sites, in the structure's order.", "The formation energy is relative to bcc Cs, fcc Sr (ferromagnetic in r²SCAN+rVV10, unlike the real metal; the moments lower that metal by about 8 meV per Sr atom) and solid I₂.", "The gap of a halide in r²SCAN+rVV10 is typically 25 to 35% too narrow, by our tests.", "With spin–orbit coupling a gap in r²SCAN+rVV10 is usually too narrow, so it needn't be nearer the real one than the gap without."], "caution": "Some of these results are doubtful; see the notes after them.", "structure": {"cell": {"a": 4.803, "b": 15.603, "c": 12.407}, "sites": [["Cs", "4c", 0, 0.2512, 0.25], ["Sr", "4a", 0, 0, 0], ["I", "4c", 0, 0.9424, 0.25], ["I", "8f", 0, 0.3608, 0.5462]], "relaxed_in": "r²SCAN+rVV10", "before_relaxation": {"source": "a calculated one from the Materials Project", "space_group": "Cmcm", "cell": {"a": 4.881, "b": 16.258, "c": 12.329}, "sites": [["Cs", "4c", 0, 0.2515, 0.25], ["Sr", "4a", 0, 0, 0], ["I", "4c", 0, 0.9349, 0.25], ["I", "8f", 0, 0.3674, 0.5509]]}}, "values": {"formation_energy_eV_per_atom": -1.91, "energy_above_hull_meV_per_atom": 0, "cohesive_energy_eV_per_atom": 3.33, "band_gap_eV": 4.18, "gap_is_direct": false, "least_direct_gap_eV": 4.3, "density_g_per_cm3": 4.3, "volume_Å3_per_atom": 46.49, "magnetic_order": "none", "formation_energy_with_spin_orbit_eV_per_atom": -1.893, "band_gap_with_spin_orbit_eV": 3.87, "least_direct_gap_with_spin_orbit_eV": 4.05, "dimensions_of_bonding": 3, "is_polar": false, "nearest_neighbours_Å": {"Sr–I": 3.23, "Cs–I": 3.83}, "neighbours": {"Cs": "8 I (2 at 3.83, 4 at 3.90 and 2 at 4.05 Å) [1 more I at 4.82 Å]", "Sr": "6 I (2 at 3.23 and 4 at 3.29 Å) [SrI₆ octahedron, angles 86 to 94°]", "I1": "2 Sr at 3.23 Å (148° apart) and 2 Cs at 3.83 Å", "I2": "2 Sr at 3.29 Å (94° apart) and 3 Cs (2 at 3.90 and 1 at 4.05 Å)"}, "lowest_mixture_of_other_formulas": [{"formula": "CsSr2I5", "space_group": "P2_1/c", "share_of_atoms": 0.8, "formation_energy_eV_per_atom": -1.937, "structure_is_from": "the Materials Project"}, {"formula": "CsI", "space_group": "Pm-3m", "share_of_atoms": 0.2, "formation_energy_eV_per_atom": -1.802, "structure_is_from": "the Materials Project"}], "energy_above_that_mixture_meV_per_atom": 0}, "measured": ["Measured on CsSrI3 (Cmcm): density 4.25 g/cm³ (single crystal, Eu-doped)."], "notes_on_the_results": {"notes": ["Through its 6 I, Sr shares edges with 2 Sr, and corners with 2 Sr (Sr–I–Sr 148°). That count leaves out Cs.", "Learned potentials relaxed some other structures of this formula and put them higher, and DFT didn't calculate them, so one may still be lower.", "No moments survive from a start with parallel spins.", "The band gap is indirect, from Γ to the zone-boundary point k = (0, 1, 0). The least direct gap lies at the zone-boundary point k = (0, 1, 0). Here k is in the reciprocal axes of the conventional cell."], "on_the_method": {"known_error": "On compounds with a large volume per atom in our tests, it missed measured formation enthalpies by 0.06 eV per atom and volumes by 1.7% on average. Its competing phases and elements may have used any of our builds. Put on one zero, their energies agreed within 0.13 meV per atom in nine of ten, but about one magnetic run in fifty ended in another state."}}, "run_times": {"relaxation_and_ground_state": ["The learned potential PET-MAD, first guess at the structure, which DFT may not use (10 atoms): 13 s on 4 vCPUs (AMD EPYC).", "Our DFT code, r²SCAN+rVV10 single point, 2 runs (10 atoms): 7 s (12 k-points) and 15 s (24 k-points, spin-polarised) on 4 vCPUs.", "Our DFT code, r²SCAN+rVV10 relaxation (10 atoms, 24 k-points, 6 steps): 50 s on 4 vCPUs (Intel Xeon).", "Our DFT code, r²SCAN+rVV10 relaxation (10 atoms, 96 k-points, 2 steps): 7 s on 16 vCPUs (AMD EPYC).", "Our DFT code, r²SCAN+rVV10 single point with band energies (10 atoms, 24 k-points, bands at 44 k-points): 10 s on 16 vCPUs (AMD EPYC).", "Our DFT code, r²SCAN+rVV10 single point with band energies (10 atoms, 24 k-points, bands at 16 k-points): 19 s on 4 vCPUs (Intel Xeon).", "Our DFT code, r²SCAN+rVV10+SOC single point with band energies, 2 runs (10 atoms, 12 k-points): 11 s (with a search for the band edges over many further k-points) and 18 s (bands at 10 k-points) on 16 vCPUs.", "Together these used 19 vCPU-minutes."]}}